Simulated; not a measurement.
{"material": "amorphous Al₀.₅In₀.₅O₁.₂₉N₀.₁₄ on GaN", "family": "amorphous insulators on GaN and silicon carbide", "design": {"channel": "GaN", "host": "Al", "guest": "In", "share": 0.5, "nitrogen": 0.1}, "what": "one periodic stack of amorphous Al₀.₅In₀.₅O₁.₂₉N₀.₁₄ and GaN(0001), with two interfaces", "formula": "Al26Ga120In26H18N128O75", "method": "Quenched from the melt with the learned potential PET-MAD, and partly relaxed in r²SCAN with the channel's inner planes held. The barriers use this stack's line-up, HSE06 edges for the channel, and dielectric-dependent PBE0 edges for the vibrating glass. The channel is two mirrored halves, whose backs are capped with hydrogen and face each other across a gap.", "check_against_measurements": {"summary": "Barriers for holes were compared with 18 photoemission values from three groups, mostly of simple oxides on GaN. A change of insulator within one group's values was 0.63 eV off, against 1.03 eV for predicting no change, but among the metal oxides alone it was hardly better than predicting no change. Barriers for electrons failed the same check (1.6 eV off, no better than no change), and oxynitrides, the interface's own dipole and the other properties are unchecked.", "properties": {"barrier for holes": {"bar": "missed, with an error in a change of 0.63 eV, where 0.5 was allowed and predicting no change gives 1.03", "least_change_taken_as_resolved": "0.65 eV"}}, "failed": {"barrier for electrons": "an error in a change of 1.63 eV, against a bar of 0.50 and 1.60 for predicting no change"}}, "caveats": ["By our own rule, a cell is partly crystallised if its cations' strongest Bragg peak is over half a perfect crystal's. Glassy ones have 0.15 to 0.4 of it, and some lie between.", "The hybrid's gaps of these glasses can miss those of real films by about 2 eV either way. Silica's is 9.9 eV against a measured 8.9 (Afanas'ev and Stesmans, 2000), and MgO's barriers on GaN are 2.3 eV for holes and 0.1 for electrons, against a measured 1.2 and 2.8 (Supardan and colleagues, 2019)."], "caution": "Some of these results are doubtful; see the notes after them.", "against_photoemission": "This very pair wasn't compared. In the check's Al₂O₃ on GaN, the insulator's conduction edge over the channel's valence edge is 0.13 eV above the median of 3 series of measurements (whose values span 0.8 eV), and the barrier for holes is within 0.1 eV of the median of 2 series of measurements (whose values span 0.8 eV). In the check's Al₀.₆₄Ti₀.₃₆O₁.₆₈ on GaN, the insulator's conduction edge over the channel's valence edge is 1.55 eV above one group's measured value, and the barrier for holes is 0.66 eV above one group's measured value. Nitrogen moves the valence edge, and this design may miss by another amount.", "quench_ps": 14.1, "partly_crystallised": false, "strongest_bragg_peak_of_the_cations": 0.324, "barriers_ev": {"electrons": -0.649, "holes": 0.909}, "r2scan_gap_at_one_k_point_ev": 2.142, "largest_force_left_ev_angstrom": 0.108, "structure_from_learned_potential": {"lattice_angstrom": [[9.567, 5.524, 0.0], [-9.567, 5.524, 0.0], [0.0, 0.0, 46.712]], "sites_fractional": [["Ga", 0.9994, 0.4996, 0.5973], ["Ga", 0.1671, 0.8301, 0.6005], ["Ga", 0.9942, 0.9994, 0.6028], ["Ga", 0.1691, 0.3317, 0.6029], ["Ga", 0.3353, 0.6611, 0.5985], ["Ga", 0.3287, 0.1627, 0.6028], ["Ga", 0.5, 0.4987, 0.6004], ["Ga", 0.6657, 0.836, 0.6005], ["Ga", 0.4991, 0.9976, 0.6006], ["Ga", 0.6628, 0.327, 0.5995], ["Ga", 0.8329, 0.6671, 0.6002], ["Ga", 0.8303, 0.164, 0.5992], ["N", 0.1683, 0.6654, 0.5857], ["N", 0.3318, 0.9988, 0.5874], ["N", 0.1634, 0.1632, 0.588], ["N", 0.3329, 0.4942, 0.5859], ["N", 0.498, 0.8313, 0.5865], ["N", 0.4961, 0.3293, 0.5878], ["N", 0.6661, 0.6673, 0.5871], ["N", 0.832, 0.999, 0.586], ["N", 0.6644, 0.1633, 0.5856], ["N", 0.8299, 0.4981, 0.5865], ["N", 0.0011, 0.8346, 0.5882], ["N", 0.0011, 0.3315, 0.5872], ["Ga", 0.1675, 0.6673, 0.5444], ["Ga", 0.3334, 0.0004, 0.5456], ["Ga", 0.1662, 0.1661, 0.5462], ["Ga", 0.3328, 0.4984, 0.5448], ["Ga", 0.5002, 0.8335, 0.545], ["Ga", 0.4987, 0.3323, 0.5456], ["Ga", 0.6663, 0.6668, 0.5453], ["Ga", 0.8337, 0.9997, 0.5449], ["Ga", 0.6664, 0.166, 0.5446], ["Ga", 0.8324, 0.4998, 0.5447], ["Ga", 0.0005, 0.8343, 0.5458], ["Ga", 0.0009, 0.3325, 0.5452], ["N", 0.0, 0.5, 0.5314], ["N", 0.1667, 0.8333, 0.5314], ["N", 0.0, 0.0, 0.5314], ["N", 0.1667, 0.3333, 0.5314], ["N", 0.3333, 0.6667, 0.5314], ["N", 0.3333, 0.1667, 0.5314], ["N", 0.5, 0.5, 0.5314], ["N", 0.6667, 0.8333, 0.5314], ["N", 0.5, 0.0, 0.5314], ["N", 0.6667, 0.3333, 0.5314], ["N", 0.8333, 0.6667, 0.5314], ["N", 0.8333, 0.1667, 0.5314], ["Ga", 0.0, 0.5, 0.4895], ["Ga", 0.1667, 0.8333, 0.4895], ["Ga", 0.0, 0.0, 0.4895], ["Ga", 0.1667, 0.3333, 0.4895], ["Ga", 0.3333, 0.6667, 0.4895], ["Ga", 0.3333, 0.1667, 0.4895], ["Ga", 0.5, 0.5, 0.4895], ["Ga", 0.6667, 0.8333, 0.4895], ["Ga", 0.5, 0.0, 0.4895], ["Ga", 0.6667, 0.3333, 0.4895], ["Ga", 0.8333, 0.6667, 0.4895], ["Ga", 0.8333, 0.1667, 0.4895], ["N", 0.1667, 0.6667, 0.4758], ["N", 0.3333, 1.0, 0.4758], ["N", 0.1667, 0.1667, 0.4758], ["N", 0.3333, 0.5, 0.4758], ["N", 0.5, 0.8333, 0.4758], ["N", 0.5, 0.3333, 0.4758], ["N", 0.6667, 0.6667, 0.4758], ["N", 0.8333, 1.0, 0.4758], ["N", 0.6667, 0.1667, 0.4758], ["N", 0.8333, 0.5, 0.4758], ["N", 0.0, 0.8333, 0.4758], ["N", 1.0, 0.3333, 0.4758], ["Ga", 0.1667, 0.6667, 0.4339], ["Ga", 0.3333, 1.0, 0.4339], ["Ga", 0.1667, 0.1667, 0.4339], ["Ga", 0.3333, 0.5, 0.4339], ["Ga", 0.5, 0.8333, 0.4339], ["Ga", 0.5, 0.3333, 0.4339], ["Ga", 0.6667, 0.6667, 0.4339], ["Ga", 0.8333, 1.0, 0.4339], ["Ga", 0.6667, 0.1667, 0.4339], ["Ga", 0.8333, 0.5, 0.4339], ["Ga", 0.0, 0.8333, 0.4339], ["Ga", 1.0, 0.3333, 0.4339], ["N", 0.0, 0.5, 0.4202], ["N", 0.1667, 0.8333, 0.4202], ["N", 0.0, 0.0, 0.4202], ["N", 0.1667, 0.3333, 0.4202], ["N", 0.3333, 0.6667, 0.4202], ["N", 0.3333, 0.1667, 0.4202], ["N", 0.5, 0.5, 0.4202], ["N", 0.6667, 0.8333, 0.4202], ["N", 0.5, 0.0, 0.4202], ["N", 0.6667, 0.3333, 0.4202], ["N", 0.8333, 0.6667, 0.4202], ["N", 0.8333, 0.1667, 0.4202], ["Ga", 0.0, 0.5, 0.3783], ["Ga", 0.1667, 0.8333, 0.3783], ["Ga", 0.0, 0.0, 0.3783], ["Ga", 0.1667, 0.3333, 0.3783], ["Ga", 0.3333, 0.6667, 0.3783], ["Ga", 0.3333, 0.1667, 0.3783], ["Ga", 0.5, 0.5, 0.3783], ["Ga", 0.6667, 0.8333, 0.3783], ["Ga", 0.5, 0.0, 0.3783], ["Ga", 0.6667, 0.3333, 0.3783], ["Ga", 0.8333, 0.6667, 0.3783], ["Ga", 0.8333, 0.1667, 0.3783], ["N", 0.1667, 0.6667, 0.3646], ["N", 0.3333, 1.0, 0.3646], ["N", 0.1667, 0.1667, 0.3646], ["N", 0.3333, 0.5, 0.3646], ["N", 0.5, 0.8333, 0.3646], ["N", 0.5, 0.3333, 0.3646], ["N", 0.6667, 0.6667, 0.3646], ["N", 0.8333, 1.0, 0.3646], ["N", 0.6667, 0.1667, 0.3646], ["N", 0.8333, 0.5, 0.3646], ["N", 0.0, 0.8333, 0.3646], ["N", 1.0, 0.3333, 0.3646], ["H", 0.3333, 1.0, 0.3427], ["H", 0.1667, 0.1667, 0.3427], ["H", 0.3333, 0.5, 0.3427], ["H", 0.5, 0.8333, 0.3427], ["H", 0.6667, 0.6667, 0.3427], ["H", 0.6667, 0.1667, 0.3427], ["H", 0.8333, 0.5, 0.3427], ["H", 0.0, 0.8333, 0.3427], ["H", 1.0, 0.3333, 0.3427], ["Ga", 0.004, 0.5003, 0.9986], ["Ga", 0.1652, 0.8343, 0.0002], ["Ga", 1.0, 0.003, 0.9989], ["Ga", 0.1715, 0.3359, 0.0004], ["Ga", 0.3409, 0.6722, 0.0007], ["Ga", 0.3342, 0.1667, 0.9998], ["Ga", 0.5043, 0.5012, 0.0001], ["Ga", 0.6674, 0.8381, 1.0], ["Ga", 0.5022, 0.9999, 0.0017], ["Ga", 0.6636, 0.3305, 0.0013], ["Ga", 0.835, 0.6696, 0.9997], ["Ga", 0.834, 0.1734, 0.0008], ["N", 0.1681, 0.6681, 0.0131], ["N", 0.3328, 0.9995, 0.0136], ["N", 0.168, 0.1666, 0.0134], ["N", 0.3377, 0.5027, 0.0139], ["N", 0.5031, 0.8367, 0.0155], ["N", 0.4982, 0.3331, 0.0145], ["N", 0.6695, 0.6705, 0.0133], ["N", 0.836, 0.0054, 0.0135], ["N", 0.6665, 0.1678, 0.0151], ["N", 0.8344, 0.5002, 0.0123], ["N", 0.9994, 0.8357, 0.0137], ["N", 0.005, 0.3368, 0.0139], ["Ga", 0.1668, 0.6667, 0.0551], ["Ga", 0.3331, 0.9999, 0.0555], ["Ga", 0.1667, 0.1664, 0.0553], ["Ga", 0.334, 0.5004, 0.0555], ["Ga", 0.5006, 0.8337, 0.0563], ["Ga", 0.4993, 0.3332, 0.0558], ["Ga", 0.6671, 0.6675, 0.0552], ["Ga", 0.8339, 0.0006, 0.0552], ["Ga", 0.6668, 0.1666, 0.0562], ["Ga", 0.834, 0.5003, 0.0549], ["Ga", 0.9999, 0.8339, 0.0554], ["Ga", 0.001, 0.3341, 0.0555], ["N", 0.0, 0.5, 0.0693], ["N", 0.1667, 0.8333, 0.0693], ["N", 0.0, 0.0, 0.0693], ["N", 0.1667, 0.3333, 0.0693], ["N", 0.3333, 0.6667, 0.0693], ["N", 0.3333, 0.1667, 0.0693], ["N", 0.5, 0.5, 0.0693], ["N", 0.6667, 0.8333, 0.0693], ["N", 0.5, 0.0, 0.0693], ["N", 0.6667, 0.3333, 0.0693], ["N", 0.8333, 0.6667, 0.0693], ["N", 0.8333, 0.1667, 0.0693], ["Ga", 0.0, 0.5, 0.1112], ["Ga", 0.1667, 0.8333, 0.1112], ["Ga", 0.0, 0.0, 0.1112], ["Ga", 0.1667, 0.3333, 0.1112], ["Ga", 0.3333, 0.6667, 0.1112], ["Ga", 0.3333, 0.1667, 0.1112], ["Ga", 0.5, 0.5, 0.1112], ["Ga", 0.6667, 0.8333, 0.1112], ["Ga", 0.5, 0.0, 0.1112], ["Ga", 0.6667, 0.3333, 0.1112], ["Ga", 0.8333, 0.6667, 0.1112], ["Ga", 0.8333, 0.1667, 0.1112], ["N", 0.1667, 0.6667, 0.1249], ["N", 0.3333, 1.0, 0.1249], ["N", 0.1667, 0.1667, 0.1249], ["N", 0.3333, 0.5, 0.1249], ["N", 0.5, 0.8333, 0.1249], ["N", 0.5, 0.3333, 0.1249], ["N", 0.6667, 0.6667, 0.1249], ["N", 0.8333, 1.0, 0.1249], ["N", 0.6667, 0.1667, 0.1249], ["N", 0.8333, 0.5, 0.1249], ["N", 0.0, 0.8333, 0.1249], ["N", 1.0, 0.3333, 0.1249], ["Ga", 0.1667, 0.6667, 0.1668], ["Ga", 0.3333, 1.0, 0.1668], ["Ga", 0.1667, 0.1667, 0.1668], ["Ga", 0.3333, 0.5, 0.1668], ["Ga", 0.5, 0.8333, 0.1668], ["Ga", 0.5, 0.3333, 0.1668], ["Ga", 0.6667, 0.6667, 0.1668], ["Ga", 0.8333, 1.0, 0.1668], ["Ga", 0.6667, 0.1667, 0.1668], ["Ga", 0.8333, 0.5, 0.1668], ["Ga", 0.0, 0.8333, 0.1668], ["Ga", 1.0, 0.3333, 0.1668], ["N", 0.0, 0.5, 0.1805], ["N", 0.1667, 0.8333, 0.1805], ["N", 0.0, 0.0, 0.1805], ["N", 0.1667, 0.3333, 0.1805], ["N", 0.3333, 0.6667, 0.1805], ["N", 0.3333, 0.1667, 0.1805], ["N", 0.5, 0.5, 0.1805], ["N", 0.6667, 0.8333, 0.1805], ["N", 0.5, 0.0, 0.1805], ["N", 0.6667, 0.3333, 0.1805], ["N", 0.8333, 0.6667, 0.1805], ["N", 0.8333, 0.1667, 0.1805], ["Ga", 0.0, 0.5, 0.2224], ["Ga", 0.1667, 0.8333, 0.2224], ["Ga", 0.0, 0.0, 0.2224], ["Ga", 0.1667, 0.3333, 0.2224], ["Ga", 0.3333, 0.6667, 0.2224], ["Ga", 0.3333, 0.1667, 0.2224], ["Ga", 0.5, 0.5, 0.2224], ["Ga", 0.6667, 0.8333, 0.2224], ["Ga", 0.5, 0.0, 0.2224], ["Ga", 0.6667, 0.3333, 0.2224], ["Ga", 0.8333, 0.6667, 0.2224], ["Ga", 0.8333, 0.1667, 0.2224], ["N", 0.1667, 0.6667, 0.2361], ["N", 0.3333, 1.0, 0.2361], ["N", 0.1667, 0.1667, 0.2361], ["N", 0.3333, 0.5, 0.2361], ["N", 0.5, 0.8333, 0.2361], ["N", 0.5, 0.3333, 0.2361], ["N", 0.6667, 0.6667, 0.2361], ["N", 0.8333, 1.0, 0.2361], ["N", 0.6667, 0.1667, 0.2361], ["N", 0.8333, 0.5, 0.2361], ["N", 0.0, 0.8333, 0.2361], ["N", 1.0, 0.3333, 0.2361], ["H", 0.3333, 1.0, 0.2579], ["H", 0.1667, 0.1667, 0.2579], ["H", 0.3333, 0.5, 0.2579], ["H", 0.5, 0.8333, 0.2579], ["H", 0.6667, 0.6667, 0.2579], ["H", 0.6667, 0.1667, 0.2579], ["H", 0.8333, 0.5, 0.2579], ["H", 0.0, 0.8333, 0.2579], ["H", 1.0, 0.3333, 0.2579], ["O", 0.833, 0.203, 0.9621], ["In", 0.392, 0.3995, 0.8802], ["In", 0.3272, 0.9831, 0.665], ["N", 0.9969, 0.9962, 0.9576], ["O", 0.0905, 0.7049, 0.7223], ["O", 0.1334, 0.8196, 0.9603], ["O", 0.7795, 0.8481, 0.8556], ["O", 0.9684, 0.2617, 0.9148], ["O", 0.4193, 0.0269, 0.7626], ["O", 0.6911, 0.0512, 0.6834], ["O", 0.0179, 0.4968, 0.9588], ["O", 0.6702, 0.3128, 0.6388], ["In", 0.1446, 0.1466, 0.6672], ["O", 0.3261, 0.8059, 0.6874], ["In", 0.7494, 0.8314, 0.7335], ["O", 0.8656, 0.2964, 0.8164], ["O", 0.916, 0.8793, 0.7978], ["In", 0.4623, 0.9782, 0.8839], ["O", 0.0159, 0.8437, 0.9074], ["In", 0.7301, 0.624, 0.8631], ["Al", 0.2504, 0.2847, 0.7879], ["O", 0.5099, 0.0122, 0.6395], ["N", 0.7266, 0.0086, 0.804], ["In", 0.1755, 0.164, 0.938], ["O", 0.4611, 0.5534, 0.8472], ["In", 0.1073, 0.7547, 0.8788], ["O", 0.6573, 0.959, 0.913], ["Al", 0.7224, 0.1216, 0.8357], ["Al", 0.1865, 0.6544, 0.6523], ["Al", 0.5674, 0.1974, 0.7563], ["O", 0.1595, 0.9817, 0.6919], ["In", 0.4049, 0.5246, 0.7268], ["In", 0.6485, 0.319, 0.884], ["O", 0.4069, 0.2456, 0.858], ["O", 0.6035, 0.6154, 0.7437], ["Al", 0.5031, 0.2599, 0.8235], ["In", 0.8817, 0.1662, 0.7782], ["O", 0.987, 0.3262, 0.7476], ["O", 0.9435, 0.7459, 0.8572], ["O", 0.2717, 0.9446, 0.8691], ["O", 0.2731, 0.3976, 0.7598], ["In", 0.0524, 0.6856, 0.7676], ["O", 0.3082, 0.1417, 0.6425], ["O", 0.0108, 0.5193, 0.6375], ["O", 0.7495, 0.8572, 0.6889], ["O", 0.1021, 0.3821, 0.8586], ["O", 0.0939, 0.0467, 0.854], ["O", 0.8298, 0.3307, 0.6833], ["Al", 0.0516, 0.382, 0.8217], ["O", 0.4059, 0.7717, 0.8], ["In", 0.8385, 0.1993, 0.7155], ["N", 0.663, 0.4735, 0.8301], ["Al", 0.9921, 0.8331, 0.9446], ["N", 0.5895, 0.946, 0.8566], ["O", 0.5133, 0.1448, 0.6844], ["In", 0.7306, 0.536, 0.7326], ["Al", 0.5408, 0.5283, 0.8156], ["O", 0.521, 0.5033, 0.9604], ["O", 0.3204, 0.6312, 0.6379], ["In", 0.6913, 0.4975, 0.938], ["O", 0.4604, 0.6323, 0.6859], ["O", 0.107, 0.5942, 0.9002], ["O", 0.2506, 0.6723, 0.8496], ["In", 0.5484, 0.9323, 0.7735], ["O", 0.6618, 0.8721, 0.962], ["Al", 0.0171, 0.2112, 0.8827], ["O", 0.5668, 0.3227, 0.7334], ["Al", 0.9646, 0.9107, 0.874], ["N", 0.1111, 0.5344, 0.7951], ["O", 0.8269, 0.6596, 0.6398], ["O", 0.6296, 0.3107, 0.9623], ["N", 0.1829, 0.3386, 0.6437], ["O", 0.1935, 0.2428, 0.8975], ["O", 0.5037, 0.0091, 0.9618], ["O", 0.6768, 0.8534, 0.6396], ["Al", 0.2112, 0.6631, 0.7096], ["O", 0.3398, 0.3661, 0.6915], ["O", 0.1843, 0.82, 0.7992], ["In", 0.3601, 0.5214, 0.9425], ["Al", 0.5169, 0.8707, 0.9416], ["In", 0.8239, 0.491, 0.6596], ["Al", 0.0216, 0.9811, 0.7708], ["Al", 0.3477, 0.4948, 0.6589], ["O", 0.9617, 0.1529, 0.6864], ["O", 0.8509, 0.5307, 0.7658], ["O", 0.6823, 0.5119, 0.6876], ["O", 0.5989, 0.2621, 0.7913], ["O", 0.1079, 0.899, 0.7541], ["O", 0.4981, 0.5106, 0.64], ["In", 0.0052, 0.3368, 0.6607], ["Al", 0.0635, 0.8503, 0.7172], ["O", 0.9147, 0.0249, 0.7499], ["O", 0.852, 0.1417, 0.8617], ["O", 0.913, 0.0135, 0.8963], ["O", 0.4136, 0.36, 0.8044], ["O", 0.0934, 0.2735, 0.8014], ["In", 0.5341, 0.8493, 0.6904], ["Al", 0.2016, 0.5425, 0.8775], ["O", 0.8429, 0.6798, 0.959], ["O", 0.569, 0.8495, 0.7355], ["O", 0.2587, 0.597, 0.738], ["O", 0.3404, 0.1517, 0.9593], ["Al", 0.2612, 0.0757, 0.8499], ["Al", 0.8176, 0.0067, 0.6615], ["In", 0.671, 0.679, 0.6625], ["O", 0.1942, 0.1113, 0.7801], ["O", 0.2015, 0.3388, 0.9611], ["Al", 0.9071, 0.3483, 0.9363], ["O", 0.6994, 0.1501, 0.7501], ["O", 0.1424, 0.5396, 0.6825], ["O", 0.8039, 0.4018, 0.9165], ["Al", 0.1491, 0.4565, 0.7621], ["O", 0.5078, 0.1523, 0.9098], ["O", 0.3303, 0.5372, 0.899], ["Al", 0.2732, 0.9979, 0.7844], ["In", 0.7894, 0.4288, 0.8045], ["In", 0.1945, 0.6878, 0.9404], ["O", 0.6222, 0.7084, 0.8075], ["In", 0.4942, 0.3133, 0.69], ["Al", 0.7432, 0.9727, 0.8788], ["In", 0.4904, 0.7516, 0.8384], ["O", 0.8812, 0.7521, 0.7226], ["O", 0.1871, 0.806, 0.6396], ["O", 0.3506, 0.0846, 0.8173], ["O", 0.9664, 0.0083, 0.6418], ["Al", 0.2357, 0.7016, 0.8119], ["Al", 0.653, 0.1597, 0.659], ["Al", 0.775, 0.8697, 0.8147], ["In", 0.8399, 0.0396, 0.9391], ["N", 0.6077, 0.4858, 0.8965], ["Al", 0.495, 0.1524, 0.9469], ["N", 0.3688, 0.6963, 0.9609], ["O", 0.6252, 0.2093, 0.8466], ["O", 0.8166, 0.1597, 0.6389], ["O", 0.3759, 0.8349, 0.9162]]}, "structure_after_r2scan": {"lattice_angstrom": [[9.567, 5.524, 0.0], [-9.567, 5.524, 0.0], [0.0, 0.0, 46.712]], "sites_fractional": [["Ga", 0.999, 0.4997, 0.5975], ["Ga", 0.167, 0.8298, 0.6005], ["Ga", 0.9939, 0.9991, 0.6026], ["Ga", 0.1692, 0.3312, 0.6028], ["Ga", 0.3348, 0.6608, 0.5985], ["Ga", 0.3282, 0.162, 0.6026], ["Ga", 0.4996, 0.4985, 0.6004], ["Ga", 0.6657, 0.8356, 0.6004], ["Ga", 0.4989, 0.9975, 0.6006], ["Ga", 0.6627, 0.3266, 0.5996], ["Ga", 0.8324, 0.6667, 0.6002], ["Ga", 0.8296, 0.1634, 0.5991], ["N", 0.1679, 0.665, 0.5858], ["N", 0.3317, 0.9985, 0.5874], ["N", 0.1632, 0.1629, 0.588], ["N", 0.3328, 0.4942, 0.586], ["N", 0.4979, 0.8311, 0.5866], ["N", 0.4961, 0.3291, 0.5879], ["N", 0.6659, 0.667, 0.5871], ["N", 0.832, 0.9989, 0.586], ["N", 0.6642, 0.1631, 0.5856], ["N", 0.8297, 0.4979, 0.5866], ["N", 0.0008, 0.8342, 0.5883], ["N", 0.0006, 0.3315, 0.5874], ["Ga", 0.1674, 0.6673, 0.5444], ["Ga", 0.3334, 0.0004, 0.5456], ["Ga", 0.1662, 0.1662, 0.5461], ["Ga", 0.3328, 0.4985, 0.5448], ["Ga", 0.5002, 0.8336, 0.545], ["Ga", 0.4987, 0.3323, 0.5456], ["Ga", 0.6663, 0.6669, 0.5453], ["Ga", 0.8336, 0.9998, 0.5449], ["Ga", 0.6663, 0.166, 0.5446], ["Ga", 0.8323, 0.4998, 0.5448], ["Ga", 0.0005, 0.8344, 0.5458], ["Ga", 0.0009, 0.3326, 0.5453], ["N", 0.0, 0.5, 0.5314], ["N", 0.1667, 0.8333, 0.5314], ["N", 0.0, 0.0, 0.5314], ["N", 0.1667, 0.3333, 0.5314], ["N", 0.3333, 0.6667, 0.5314], ["N", 0.3333, 0.1667, 0.5314], ["N", 0.5, 0.5, 0.5314], ["N", 0.6667, 0.8333, 0.5314], ["N", 0.5, 0.0, 0.5314], ["N", 0.6667, 0.3333, 0.5314], ["N", 0.8333, 0.6667, 0.5314], ["N", 0.8333, 0.1667, 0.5314], ["Ga", 0.0, 0.5, 0.4895], ["Ga", 0.1667, 0.8333, 0.4895], ["Ga", 0.0, 0.0, 0.4895], ["Ga", 0.1667, 0.3333, 0.4895], ["Ga", 0.3333, 0.6667, 0.4895], ["Ga", 0.3333, 0.1667, 0.4895], ["Ga", 0.5, 0.5, 0.4895], ["Ga", 0.6667, 0.8333, 0.4895], ["Ga", 0.5, 0.0, 0.4895], ["Ga", 0.6667, 0.3333, 0.4895], ["Ga", 0.8333, 0.6667, 0.4895], ["Ga", 0.8333, 0.1667, 0.4895], ["N", 0.1667, 0.6667, 0.4758], ["N", 0.3333, 1.0, 0.4758], ["N", 0.1667, 0.1667, 0.4758], ["N", 0.3333, 0.5, 0.4758], ["N", 0.5, 0.8333, 0.4758], ["N", 0.5, 0.3333, 0.4758], ["N", 0.6667, 0.6667, 0.4758], ["N", 0.8333, 1.0, 0.4758], ["N", 0.6667, 0.1667, 0.4758], ["N", 0.8333, 0.5, 0.4758], ["N", 0.0, 0.8333, 0.4758], ["N", 1.0, 0.3333, 0.4758], ["Ga", 0.1667, 0.6667, 0.4339], ["Ga", 0.3333, 1.0, 0.4339], ["Ga", 0.1667, 0.1667, 0.4339], ["Ga", 0.3333, 0.5, 0.4339], ["Ga", 0.5, 0.8333, 0.4339], ["Ga", 0.5, 0.3333, 0.4339], ["Ga", 0.6667, 0.6667, 0.4339], ["Ga", 0.8333, 1.0, 0.4339], ["Ga", 0.6667, 0.1667, 0.4339], ["Ga", 0.8333, 0.5, 0.4339], ["Ga", 0.0, 0.8333, 0.4339], ["Ga", 1.0, 0.3333, 0.4339], ["N", 0.0, 0.5, 0.4202], ["N", 0.1667, 0.8333, 0.4202], ["N", 0.0, 0.0, 0.4202], ["N", 0.1667, 0.3333, 0.4202], ["N", 0.3333, 0.6667, 0.4202], ["N", 0.3333, 0.1667, 0.4202], ["N", 0.5, 0.5, 0.4202], ["N", 0.6667, 0.8333, 0.4202], ["N", 0.5, 0.0, 0.4202], ["N", 0.6667, 0.3333, 0.4202], ["N", 0.8333, 0.6667, 0.4202], ["N", 0.8333, 0.1667, 0.4202], ["Ga", 0.0, 0.5, 0.3783], ["Ga", 0.1667, 0.8333, 0.3783], ["Ga", 0.0, 0.0, 0.3783], ["Ga", 0.1667, 0.3333, 0.3783], ["Ga", 0.3333, 0.6667, 0.3783], ["Ga", 0.3333, 0.1667, 0.3783], ["Ga", 0.5, 0.5, 0.3783], ["Ga", 0.6667, 0.8333, 0.3783], ["Ga", 0.5, 0.0, 0.3783], ["Ga", 0.6667, 0.3333, 0.3783], ["Ga", 0.8333, 0.6667, 0.3783], ["Ga", 0.8333, 0.1667, 0.3783], ["N", 0.1667, 0.6667, 0.3646], ["N", 0.3333, 1.0, 0.3646], ["N", 0.1667, 0.1667, 0.3646], ["N", 0.3333, 0.5, 0.3646], ["N", 0.5, 0.8333, 0.3646], ["N", 0.5, 0.3333, 0.3646], ["N", 0.6667, 0.6667, 0.3646], ["N", 0.8333, 1.0, 0.3646], ["N", 0.6667, 0.1667, 0.3646], ["N", 0.8333, 0.5, 0.3646], ["N", 0.0, 0.8333, 0.3646], ["N", 1.0, 0.3333, 0.3646], ["H", 0.3333, 1.0, 0.3427], ["H", 0.1667, 0.1667, 0.3427], ["H", 0.3333, 0.5, 0.3427], ["H", 0.5, 0.8333, 0.3427], ["H", 0.6667, 0.6667, 0.3427], ["H", 0.6667, 0.1667, 0.3427], ["H", 0.8333, 0.5, 0.3427], ["H", 0.0, 0.8333, 0.3427], ["H", 1.0, 0.3333, 0.3427], ["Ga", 0.0035, 0.5011, 0.9987], ["Ga", 0.1656, 0.8355, 0.0003], ["Ga", 0.0004, 0.0041, 0.9991], ["Ga", 0.1721, 0.3372, 0.0003], ["Ga", 0.3408, 0.673, 0.0008], ["Ga", 0.3347, 0.1682, 0.9997], ["Ga", 0.5049, 0.5024, 0.0001], ["Ga", 0.6672, 0.8389, 0.0001], ["Ga", 0.5025, 0.0011, 0.0018], ["Ga", 0.6638, 0.3319, 0.0013], ["Ga", 0.8352, 0.6707, 0.9997], ["Ga", 0.8343, 0.1748, 0.0007], ["N", 0.1681, 0.669, 0.0131], ["N", 0.3332, 0.0009, 0.0136], ["N", 0.1687, 0.1679, 0.0133], ["N", 0.3384, 0.5037, 0.0139], ["N", 0.5031, 0.8379, 0.0156], ["N", 0.4986, 0.3343, 0.0144], ["N", 0.67, 0.6717, 0.0133], ["N", 0.8361, 0.0067, 0.0134], ["N", 0.6669, 0.1691, 0.015], ["N", 0.8347, 0.5016, 0.0123], ["N", 0.9998, 0.8366, 0.0137], ["N", 0.0055, 0.3378, 0.0138], ["Ga", 0.1668, 0.6668, 0.0551], ["Ga", 0.3332, 0.0001, 0.0555], ["Ga", 0.1669, 0.1666, 0.0553], ["Ga", 0.3341, 0.5004, 0.0555], ["Ga", 0.5005, 0.8338, 0.0563], ["Ga", 0.4993, 0.3334, 0.0558], ["Ga", 0.6671, 0.6675, 0.0553], ["Ga", 0.8338, 0.0009, 0.0552], ["Ga", 0.6668, 0.1668, 0.0562], ["Ga", 0.8339, 0.5004, 0.055], ["Ga", 0.9998, 0.8339, 0.0554], ["Ga", 0.001, 0.3341, 0.0555], ["N", 0.0, 0.5, 0.0693], ["N", 0.1667, 0.8333, 0.0693], ["N", 0.0, 0.0, 0.0693], ["N", 0.1667, 0.3333, 0.0693], ["N", 0.3333, 0.6667, 0.0693], ["N", 0.3333, 0.1667, 0.0693], ["N", 0.5, 0.5, 0.0693], ["N", 0.6667, 0.8333, 0.0693], ["N", 0.5, 0.0, 0.0693], ["N", 0.6667, 0.3333, 0.0693], ["N", 0.8333, 0.6667, 0.0693], ["N", 0.8333, 0.1667, 0.0693], ["Ga", 0.0, 0.5, 0.1112], ["Ga", 0.1667, 0.8333, 0.1112], ["Ga", 0.0, 0.0, 0.1112], ["Ga", 0.1667, 0.3333, 0.1112], ["Ga", 0.3333, 0.6667, 0.1112], ["Ga", 0.3333, 0.1667, 0.1112], ["Ga", 0.5, 0.5, 0.1112], ["Ga", 0.6667, 0.8333, 0.1112], ["Ga", 0.5, 0.0, 0.1112], ["Ga", 0.6667, 0.3333, 0.1112], ["Ga", 0.8333, 0.6667, 0.1112], ["Ga", 0.8333, 0.1667, 0.1112], ["N", 0.1667, 0.6667, 0.1249], ["N", 0.3333, 1.0, 0.1249], ["N", 0.1667, 0.1667, 0.1249], ["N", 0.3333, 0.5, 0.1249], ["N", 0.5, 0.8333, 0.1249], ["N", 0.5, 0.3333, 0.1249], ["N", 0.6667, 0.6667, 0.1249], ["N", 0.8333, 1.0, 0.1249], ["N", 0.6667, 0.1667, 0.1249], ["N", 0.8333, 0.5, 0.1249], ["N", 0.0, 0.8333, 0.1249], ["N", 1.0, 0.3333, 0.1249], ["Ga", 0.1667, 0.6667, 0.1668], ["Ga", 0.3333, 1.0, 0.1668], ["Ga", 0.1667, 0.1667, 0.1668], ["Ga", 0.3333, 0.5, 0.1668], ["Ga", 0.5, 0.8333, 0.1668], ["Ga", 0.5, 0.3333, 0.1668], ["Ga", 0.6667, 0.6667, 0.1668], ["Ga", 0.8333, 1.0, 0.1668], ["Ga", 0.6667, 0.1667, 0.1668], ["Ga", 0.8333, 0.5, 0.1668], ["Ga", 0.0, 0.8333, 0.1668], ["Ga", 1.0, 0.3333, 0.1668], ["N", 0.0, 0.5, 0.1805], ["N", 0.1667, 0.8333, 0.1805], ["N", 0.0, 0.0, 0.1805], ["N", 0.1667, 0.3333, 0.1805], ["N", 0.3333, 0.6667, 0.1805], ["N", 0.3333, 0.1667, 0.1805], ["N", 0.5, 0.5, 0.1805], ["N", 0.6667, 0.8333, 0.1805], ["N", 0.5, 0.0, 0.1805], ["N", 0.6667, 0.3333, 0.1805], ["N", 0.8333, 0.6667, 0.1805], ["N", 0.8333, 0.1667, 0.1805], ["Ga", 0.0, 0.5, 0.2224], ["Ga", 0.1667, 0.8333, 0.2224], ["Ga", 0.0, 0.0, 0.2224], ["Ga", 0.1667, 0.3333, 0.2224], ["Ga", 0.3333, 0.6667, 0.2224], ["Ga", 0.3333, 0.1667, 0.2224], ["Ga", 0.5, 0.5, 0.2224], ["Ga", 0.6667, 0.8333, 0.2224], ["Ga", 0.5, 0.0, 0.2224], ["Ga", 0.6667, 0.3333, 0.2224], ["Ga", 0.8333, 0.6667, 0.2224], ["Ga", 0.8333, 0.1667, 0.2224], ["N", 0.1667, 0.6667, 0.2361], ["N", 0.3333, 1.0, 0.2361], ["N", 0.1667, 0.1667, 0.2361], ["N", 0.3333, 0.5, 0.2361], ["N", 0.5, 0.8333, 0.2361], ["N", 0.5, 0.3333, 0.2361], ["N", 0.6667, 0.6667, 0.2361], ["N", 0.8333, 1.0, 0.2361], ["N", 0.6667, 0.1667, 0.2361], ["N", 0.8333, 0.5, 0.2361], ["N", 0.0, 0.8333, 0.2361], ["N", 1.0, 0.3333, 0.2361], ["H", 0.3333, 1.0, 0.2579], ["H", 0.1667, 0.1667, 0.2579], ["H", 0.3333, 0.5, 0.2579], ["H", 0.5, 0.8333, 0.2579], ["H", 0.6667, 0.6667, 0.2579], ["H", 0.6667, 0.1667, 0.2579], ["H", 0.8333, 0.5, 0.2579], ["H", 0.0, 0.8333, 0.2579], ["H", 1.0, 0.3333, 0.2579], ["O", 0.8334, 0.2027, 0.9618], ["In", 0.3926, 0.4015, 0.88], ["In", 0.3263, 0.9829, 0.6651], ["N", 0.9975, 0.9972, 0.9578], ["O", 0.0889, 0.7029, 0.7221], ["O", 0.1344, 0.8207, 0.9605], ["O", 0.785, 0.85, 0.8563], ["O", 0.9697, 0.266, 0.9146], ["O", 0.4207, 0.0272, 0.763], ["O", 0.6901, 0.0505, 0.6835], ["O", 0.0154, 0.4969, 0.9589], ["O", 0.6711, 0.3121, 0.6389], ["In", 0.1449, 0.1471, 0.6673], ["O", 0.3243, 0.8042, 0.6873], ["In", 0.7495, 0.8315, 0.7335], ["O", 0.8672, 0.2963, 0.8168], ["O", 0.9179, 0.8827, 0.7979], ["In", 0.469, 0.9808, 0.8844], ["O", 0.0185, 0.8457, 0.9076], ["In", 0.736, 0.6267, 0.8629], ["Al", 0.2528, 0.2848, 0.7881], ["O", 0.509, 0.0128, 0.6395], ["N", 0.727, 0.008, 0.8041], ["In", 0.1751, 0.1651, 0.938], ["O", 0.4477, 0.5451, 0.8458], ["In", 0.1147, 0.7598, 0.8792], ["O", 0.6568, 0.9574, 0.9129], ["Al", 0.7238, 0.1207, 0.836], ["Al", 0.1868, 0.6549, 0.6525], ["Al", 0.5694, 0.1971, 0.7568], ["O", 0.1589, 0.9813, 0.692], ["In", 0.4048, 0.5246, 0.7271], ["In", 0.6462, 0.3212, 0.8836], ["O", 0.4104, 0.2472, 0.8583], ["O", 0.6034, 0.6159, 0.7439], ["Al", 0.5051, 0.2592, 0.8235], ["In", 0.8811, 0.166, 0.7783], ["O", 0.9871, 0.3262, 0.7478], ["O", 0.9488, 0.7473, 0.8574], ["O", 0.2781, 0.9491, 0.8697], ["O", 0.2736, 0.3972, 0.7599], ["In", 0.0546, 0.6845, 0.7676], ["O", 0.3053, 0.1389, 0.6423], ["O", 0.0102, 0.5195, 0.6377], ["O", 0.7482, 0.8568, 0.689], ["O", 0.1028, 0.3827, 0.8587], ["O", 0.0979, 0.0477, 0.8544], ["O", 0.8292, 0.3298, 0.6835], ["Al", 0.0529, 0.3821, 0.8218], ["O", 0.4074, 0.7692, 0.8002], ["In", 0.8387, 0.1973, 0.7155], ["N", 0.6626, 0.4708, 0.8311], ["Al", 0.9938, 0.8347, 0.9448], ["N", 0.592, 0.9445, 0.8566], ["O", 0.5124, 0.1441, 0.6845], ["In", 0.731, 0.5367, 0.7331], ["Al", 0.5408, 0.526, 0.8161], ["O", 0.5233, 0.506, 0.9604], ["O", 0.319, 0.6306, 0.6378], ["In", 0.692, 0.4989, 0.9378], ["O", 0.4584, 0.6315, 0.6862], ["O", 0.1061, 0.594, 0.9003], ["O", 0.2498, 0.6731, 0.8499], ["In", 0.5484, 0.9311, 0.774], ["O", 0.6598, 0.8707, 0.962], ["Al", 0.018, 0.2137, 0.883], ["O", 0.5687, 0.3229, 0.734], ["Al", 0.9682, 0.9125, 0.8744], ["N", 0.1109, 0.5346, 0.7952], ["O", 0.8236, 0.6569, 0.6398], ["O", 0.6307, 0.3118, 0.9623], ["N", 0.1826, 0.3384, 0.6438], ["O", 0.1952, 0.2454, 0.8976], ["O", 0.5035, 0.0097, 0.9618], ["O", 0.677, 0.8529, 0.6395], ["Al", 0.2102, 0.6615, 0.7097], ["O", 0.3392, 0.3647, 0.692], ["O", 0.1873, 0.8207, 0.799], ["In", 0.362, 0.5229, 0.9424], ["Al", 0.5145, 0.87, 0.942], ["In", 0.8228, 0.4903, 0.66], ["Al", 0.023, 0.9819, 0.7707], ["Al", 0.3464, 0.4952, 0.659], ["O", 0.9606, 0.1518, 0.6864], ["O", 0.8505, 0.5363, 0.7671], ["O", 0.6811, 0.5108, 0.6881], ["O", 0.6035, 0.2618, 0.7918], ["O", 0.1086, 0.8984, 0.7542], ["O", 0.4962, 0.5114, 0.64], ["In", 0.0046, 0.3364, 0.6606], ["Al", 0.0635, 0.8497, 0.7174], ["O", 0.9158, 0.0255, 0.7497], ["O", 0.854, 0.1407, 0.8617], ["O", 0.9157, 0.0154, 0.8969], ["O", 0.4176, 0.3582, 0.804], ["O", 0.096, 0.2746, 0.8016], ["In", 0.5331, 0.8493, 0.6908], ["Al", 0.2018, 0.5431, 0.8777], ["O", 0.8438, 0.6814, 0.9589], ["O", 0.5682, 0.8489, 0.7357], ["O", 0.2575, 0.5965, 0.7384], ["O", 0.3417, 0.1547, 0.9592], ["Al", 0.2652, 0.0776, 0.8502], ["Al", 0.8169, 0.0059, 0.6613], ["In", 0.6692, 0.6775, 0.6628], ["O", 0.1958, 0.1118, 0.7798], ["O", 0.2037, 0.3402, 0.9611], ["Al", 0.9053, 0.349, 0.9362], ["O", 0.7004, 0.149, 0.7502], ["O", 0.144, 0.5386, 0.6825], ["O", 0.8029, 0.4032, 0.9161], ["Al", 0.149, 0.4553, 0.7624], ["O", 0.5112, 0.1546, 0.91], ["O", 0.332, 0.5399, 0.899], ["Al", 0.2739, 0.9981, 0.7846], ["In", 0.7924, 0.4302, 0.8053], ["In", 0.193, 0.6872, 0.9405], ["O", 0.6272, 0.7074, 0.8093], ["In", 0.4937, 0.3122, 0.691], ["Al", 0.7457, 0.9722, 0.879], ["In", 0.4906, 0.7492, 0.839], ["O", 0.881, 0.7516, 0.7227], ["O", 0.1865, 0.8055, 0.6396], ["O", 0.3517, 0.0851, 0.8174], ["O", 0.9667, 0.0095, 0.6416], ["Al", 0.237, 0.7019, 0.8121], ["Al", 0.6528, 0.1591, 0.6591], ["Al", 0.7773, 0.8713, 0.8152], ["In", 0.8384, 0.0374, 0.9396], ["N", 0.6086, 0.4902, 0.8962], ["Al", 0.4956, 0.1536, 0.947], ["N", 0.3674, 0.696, 0.9609], ["O", 0.6257, 0.2067, 0.847], ["O", 0.8154, 0.1583, 0.6389], ["O", 0.3746, 0.8355, 0.9162]]}, "definitions": "The barrier for holes is the channel's valence edge less the insulator's, and that for electrons is the insulator's conduction edge less the channel's. By our own rule, the glass's valence edge passes over one filled level for every 20 anions, which in oxides usually puts it 0.2 to 0.7 eV under the highest, and with nitrogen can put it further. Its conduction edge passes over up to as many empty levels that are spread over fewer than ten atoms.", "notes_on_the_results": {"known_limit": "Against 12 measured cases on GaN and SiC, ten of this method's conduction edges were within about 0.8 eV, as often high as low. MgO's was about 3 eV too low, and that of an oxide of Al and Ti 1.5 eV too high. So a change in the barrier for electrons between insulators was no better than predicting none. "}, "run_times": ["r²SCAN and HSE06 on the channel's crystal (4 atoms): 11 s on 16 vCPUs (Intel Xeon).", "melt, quench and vibrations of the glass with PET-MAD, 6 runs (121 atoms): 1,070 to 2,894 s each on 4 vCPUs (AMD EPYC, Intel Xeon).", "r²SCAN relaxation of the glass in the DFT code, 6 runs (121 atoms): 257 to 461 s each on 16 vCPUs (Intel Xeon).", "levels of the glass in the DFT code, once with HSE06 and twice with dielectric-dependent PBE0, 6 runs (121 atoms): 355 to 848 s each on 16 vCPUs (Intel Xeon).", "melt and quench of the insulator on the channel with PET-MAD, 10 runs (303 atoms): 591 to 1,480 s each on 16 vCPUs (AMD EPYC, Intel Xeon).", "r²SCAN relaxation of the stack in the DFT code, 10 runs (393 atoms): 342 to 1,116 s each on 16 vCPUs (Intel Xeon)."]}